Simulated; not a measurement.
{"kind": "a ferroelectric domain wall's energy and its barrier to moving", "material": "ZrO₂", "phase": "the polar orthorhombic phase (Pca2₁), with its long axis a, its polar and spacer layers of oxygen stacked along b, and its polar axis c. Its non-polar parent is taken as the cubic fluorite", "condition": "on its own relaxed lattice", "wall": "head-to-tail 90° wall on (011), a twin that exchanges b and c, by the operation (a,c,−b)", "domains": "B is A under the operation (a,c,−b) about a cation's site of the cubic fluorite. The tetragonal pattern is the oxygen columns' alternating shift along a.", "route": "As the wall moves, each oxygen stays within its own tetrahedron of cations.", "method": "Plane-wave PAW DFT at 0 K, with no applied field and no zero-point energy, in our DFT code, whose builds are named with the runs below. The main method is r²SCAN+rVV10, on whose forces the structures were relaxed. The periodic cell has 180 sites and two walls, and is 54 Å long. Its first two vectors are the single domain's, and its third was free. The two domains were joined at a plane and relaxed, from 1 start. The learned potential PET-MAD then relaxed 15 shaken or shifted copies of one wall, and DFT tried 1 of the other forms that it found. The step is a climbing elastic band of 9 images, on which one wall moves by 3.59 Å to its next like place, everywhere at once. PET-MAD relaxed 6 starting paths, and DFT 1 of them, with steps that the potential proposed. For those starts and steps, a rough term for long-range electric fields was added to the potential. All that was done again in r²SCAN and PBEsol, each from its own relaxed crystal. The values in LDA and HSE06 are single points on the main method's structures, stretched to each one's own lattice, which tend to agree better than separate relaxations would. Our DFT code's energies are on a 3×4×1 k-mesh through Γ, where the relaxations had it shifted, at a cutoff of 540 eV (510 in HSE06). Its search for lower electronic states was on for each of those points, which were closed shells, without spin. A real wall moves far more easily, by small nuclei and with the help of heat.", "numerical_checks": "In a few early wurtzites and PbTiO₃, VASP's wall energies and barriers on the same structures lay within 3% of these. In 19 walls a search three times as wide changed no energy by over 0.1%, and lowered no barrier by over 3.4 mJ/m² (7%). In short cells of 17 wurtzites and PbTiO₃ the RPA's wall energies lay 3 to 14% over r²SCAN's, and its barriers within 9%. In AgI, CuI and CuBr its energies were 25 to 290% higher, and its barriers up to 41%. In nine fluorites its energies lay within 3%, but for the Pbca wall's, which were about 10 mJ/m² (35 to 71%) lower, and its barriers were up to 54% higher. In longer cells GaN's values moved by under 1%, and the energy and barrier of PbTiO₃'s 90° wall by 1.5 and 11%.", "series": ["Domain walls in ZrO₂, on its own relaxed lattice, changing the wall", "The head-to-tail 90° wall on (011), a twin that exchanges b and c, by the operation (a,c,−b), moving so that each oxygen stays within its own tetrahedron of cations, in crystals of the fluorite family on their own lattices, changing the crystal"], "lab_check": "No measured wall energy, barrier or binding energy was found for HfO₂ or ZrO₂, so these values are unchecked. Of the first twelve 180° walls calculated in Hf₀.₅Zr₀.₅O₂, the main method's lowest is the one that is locally Pbca, which is the one that has been imaged (PMC8814215). That is a weak test, since earlier calculations agree. A preprint's line scans find more La at two of HfO₂'s walls than in the domains (arXiv:2603.15041), and our mark, set beforehand, was that La paired with a vacancy binds by over 0.05 eV at more than half of the walls. It does so at four of the six that were calculated, one of them by only 0.07 eV, and the other two give no binding, since the vacancy hops. That too is weak, as it tests only a sign, and our rule for telling a hop was settled after those runs.", "wall_energy_mJ_per_m2": {"r²SCAN+rVV10": 542.0, "r²SCAN": 524.2, "PBEsol": 502.8, "LDA": 521.3, "HSE06": 519.7}, "barrier_to_one_step_mJ_per_m2": {"r²SCAN+rVV10": 99.5, "r²SCAN": 95.2, "PBEsol": 94.2, "LDA": 92.1, "HSE06": 88.2}, "agreement": "The methods agree on the sign of the wall's energy, and span 7% of the largest value. The methods agree on the sign of the barrier, and span 11% of the largest value.", "frame": "The wall lies in the xy plane, with the domain A above it and B below, and a step moves it upwards, so that B grows. From the non-polar parent, A's cations are shifted against its anions towards +x, and B's towards −x, and at a 90° wall both towards +z as well. A row is a line of atoms along x.", "in_r²SCAN+rVV10": {"single_domain": {"lattice_Å": {"a": 5.271, "b": 5.06, "c": 5.083}, "change_of_polarisation_as_the_wall_passes_by_Berry_phases_µC_per_cm2": 76.1}, "expansion_across_the_wall_pm": 7, "offset_of_A's_cation_lattice_from_B's_along_x_and_y_pm": [31, 9], "rows_across_the_wall": {"columns": "element, height above the wall (Å), shift along x (Å) from the middle of its four cations in the cubic parent", "rows": ["O -7.4 0.012", "O -7.4 0.395", "O -5.6 0.013", "O -5.6 0.404", "O -3.8 0.004", "O -3.8 0.412", "O -2.0 -0.032", "O -2.0 0.317", "O -0.3 -0.233", "O -0.3 0.075", "O 1.5 -0.291", "O 1.5 -0.009", "O 3.3 -0.309", "O 3.3 -0.016", "O 5.1 -0.354", "O 5.1 -0.008", "O 6.9 -0.377", "O 6.9 -0.010", "O 8.7 -0.389", "O 8.7 -0.009"]}, "bonds_and_charges": {"about": "An ion's neighbours are the counter-ions within 1.27 times the mean of its three shortest bonds.", "in_a_domain": {"Zr": {"ions_by_number_of_neighbours": {"7": 4}, "shortest_mean_longest_bond_Å": [2.035, 2.16, 2.254], "least_and_most_Bader_charge": [2.69, 2.69]}, "O": {"least_and_most_Bader_charge": [-1.35, -1.34]}}, "within_2.9_Å_of_the_wall": {"Zr": {"ions_by_number_of_neighbours": {"7": 5, "8": 1}, "shortest_mean_longest_bond_Å": [2.007, 2.177, 2.416], "least_and_most_Bader_charge": [2.68, 2.71]}, "O": {"least_and_most_Bader_charge": [-1.4, -1.31]}}, "the_same_at_the_top_of_the_step": {"Zr": {"ions_by_number_of_neighbours": {"7": 6, "8": 2}, "shortest_mean_longest_bond_Å": [2.013, 2.189, 2.702], "least_and_most_Bader_charge": [2.68, 2.71]}, "O": {"least_and_most_Bader_charge": [-1.38, -1.3]}}}, "step": {"wall's_area_in_the_cell_Å2": 37.8, "images'_energies_meV": [0, 51, 145, 105, 60, 100, 197, 235, 173, 49, 0], "share_of_the_step's_dipole_by_formal_charges": [0.0, 0.13, 0.33, 0.46, 0.54, 0.62, 0.73, 0.84, 0.89, 0.94, 1.0], "furthest_move": "O, by 1.37 Å"}}, "in_r²SCAN": {"lattice_Å": {"a": 5.286, "b": 5.072, "c": 5.097}, "change_of_polarisation_as_the_wall_passes_by_Berry_phases_µC_per_cm2": 73.1}, "in_PBEsol": {"lattice_Å": {"a": 5.256, "b": 5.05, "c": 5.07}, "change_of_polarisation_as_the_wall_passes_by_Berry_phases_µC_per_cm2": 77.1}, "band_edges": {"about": "On the k-mesh, with the potentials lined up in the middles of the domains. The twins' steps in the potential leave a field in each domain, which moves the edges too.", "r²SCAN+rVV10": {"gap_of_a_single_domain_eV": 4.403, "gap_of_the_cell_with_walls_eV": 4.019, "shifts_of_its_valence_and_conduction_edges_eV": [0.06, -0.32], "rise_of_an_electron's_potential_energy_from_B_to_A_eV": 0.36}, "HSE06": {"gap_of_a_single_domain_eV": 5.53, "gap_of_the_cell_with_walls_eV": 5.13, "shifts_of_its_valence_and_conduction_edges_eV": [0.07, -0.33], "rise_of_an_electron's_potential_energy_from_B_to_A_eV": 0.4}}, "structure_in_r²SCAN+rVV10": {"about": "The atoms within 5.5 Å of the plane where the domains were joined, in Å.", "cell": [[7.172, 0.0, 0.0], [0.0, 5.271, 0.0], [3.602, 0.0, 53.924]], "atoms": ["Zr 3.100 0.115 -4.595", "Zr -0.367 -0.225 -4.449", "O 1.232 1.170 -4.642", "O 5.113 0.646 -5.171", "O 1.515 3.804 -4.393", "O 5.611 3.272 -4.654", "Zr 1.297 2.425 -2.793", "Zr 4.992 2.773 -2.653", "O 3.309 1.880 -3.337", "O -0.592 1.334 -2.829", "O 3.800 4.553 -2.894", "O -0.268 3.977 -2.580", "Zr -0.510 0.147 -0.976", "Zr 3.205 -0.234 -0.842", "O 4.925 1.385 -0.896", "O 1.458 0.681 -1.514", "O 5.083 3.988 -0.885", "O 1.998 3.293 -1.096", "Zr 5.315 2.826 0.880", "Zr 1.622 2.685 0.998", "O 6.974 1.339 0.786", "O 2.910 1.017 0.771", "O 7.137 3.943 0.635", "O 3.363 3.763 0.900", "Zr 3.413 0.145 2.647", "Zr 7.071 0.006 2.648", "O 1.506 1.557 2.784", "O 4.816 1.852 2.569", "O 1.657 4.205 2.607", "O 5.229 4.578 2.168", "Zr 1.685 2.837 4.449", "Zr 5.195 2.524 4.560", "O 3.340 1.195 4.549", "O 6.525 0.813 4.403", "O 3.560 3.836 4.300", "O 6.892 3.448 3.923"]}, "run_times": ["r²SCAN+rVV10 relaxation of the unit cell in our DFT code, with starts or steps proposed by the learned potential PET-MAD, and its Berry phases (12 atoms): 42 s on 8 vCPUs (AMD EPYC).", "r²SCAN+rVV10 relaxations and elastic bands of a clean wall in our DFT code, with starts or steps proposed by the learned potential PET-MAD and a rough term for long-range fields (180 atoms): 5,463 s on 16 vCPUs (Intel Xeon).", "r²SCAN+rVV10 single points in our DFT code, with a search for lower electronic states (180 atoms): 1,195 s on 16 vCPUs (AMD EPYC).", "LDA relaxation of the unit cell in our DFT code, with starts or steps proposed by the learned potential PET-MAD, and its Berry phases (12 atoms): 42 s on 8 vCPUs (AMD EPYC).", "LDA single points in our DFT code, with a search for lower electronic states (180 atoms): 348 s on 16 vCPUs (AMD EPYC).", "HSE06 relaxation of the unit cell in our DFT code, with starts or steps proposed by the learned potential PET-MAD (12 atoms): 51 s on 8 vCPUs (AMD EPYC).", "HSE06 single points in our DFT code, with a search for lower electronic states (180 atoms): 137 s on one H200.", "r²SCAN relaxation of the unit cell in our DFT code, with starts or steps proposed by the learned potential PET-MAD, and its Berry phases (12 atoms): 49 s on 8 vCPUs (AMD EPYC).", "r²SCAN relaxations and elastic bands of a clean wall in our DFT code, with starts or steps proposed by the learned potential PET-MAD and a rough term for long-range fields (180 atoms): 11,490 s on 16 vCPUs (AMD EPYC).", "r²SCAN single points in our DFT code, with a search for lower electronic states (180 atoms): 1,077 s on 16 vCPUs (AMD EPYC).", "PBEsol relaxation of the unit cell in our DFT code, with starts or steps proposed by the learned potential PET-MAD, and its Berry phases (12 atoms): 51 s on 8 vCPUs (AMD EPYC).", "PBEsol relaxations and elastic bands of a clean wall in our DFT code, with starts or steps proposed by the learned potential PET-MAD and a rough term for long-range fields (180 atoms): 7,879 s on 16 vCPUs (AMD EPYC).", "PBEsol single points in our DFT code, with a search for lower electronic states (180 atoms): 346 s on 16 vCPUs (Intel Xeon)."]}